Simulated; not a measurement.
{"formula": "AgCuCrF6", "space_group": "C2/c", "property": "magnetic ground state among collinear orders", "method": {"name": "r²SCAN+U (U = 3 eV on Cu and 1 eV on Cr)", "program": "dft", "known_error": "On oxides and halides with a U in our tests, it told rightly whether a magnet has a net moment or is an antiferromagnet in 158 of 184, missed measured ordered moments by 0.3 μB on average, and gave an order to 10 of 11 that really have none. Its competing phases and elements may have used one too. Put on one zero, their energies agreed within 0.13 meV per atom in nine of ten, but about one magnetic run in fifty ended in another state."}, "notes": ["The moments are spins alone, and a site's is that within a sphere whose radius is about 0.4 of its atom's shortest bond.", "A label such as F2 counts that element's sites, in the structure's order.", "In our tests on five chlorides and bromides, the gap in r²SCAN with a U was up to 1.5 eV too narrow. We have tested no fluoride, whose gap may be several eV too narrow.", "Where Cu is beyond divalent, the gap and the moments can be false: r²SCAN with a U gave both to LaCuO₃, whose films are paramagnetic metals (Wang et al., arXiv:2504.07369, 2025).", "With a U, an order of the d orbitals can distort a crystal far more than it really does."], "caution": "Some of these results are doubtful; see the notes after them.", "values": {"magnetic_order": "antiferromagnetic", "kind_of_order_is_decided_in_this_method": true, "net_moment_μB_per_formula_unit": 0.0, "site_moments_μB": {"Cu": [0.8, -0.8], "Cr": [2.4, -2.4], "F2": [0.06, -0.06], "F3": [0.03, -0.03]}, "list_of_orders": [{"order": "the ground state's order (spins opposed in none of the Cr–Cu pairs at 3.00 Å, all at 3.09 Å and all at 5.15 Å)", "energy_meV_per_magnetic_atom": -8.4}, {"order": "spins opposed in none of the Cr–Cu pairs at 3.00 Å, all at 3.09 Å and half at 5.15 Å", "energy_meV_per_magnetic_atom": -8.3}, {"order": "spins opposed in none of the Cr–Cu pairs at 3.00 Å, all at 3.09 Å and none at 5.15 Å", "energy_meV_per_magnetic_atom": -8.2}, {"order": "spins opposed in half of the Cr–Cu pairs at 3.00 Å, all at 3.09 Å and all at 5.15 Å", "energy_meV_per_magnetic_atom": -7.1}, {"order": "Cr opposed to Cu (spins opposed in all of the Cr–Cu pairs at 3.00 Å, all at 3.09 Å and all at 5.15 Å)", "energy_meV_per_magnetic_atom": -5.6}, {"order": "parallel spins", "energy_meV_per_magnetic_atom": 0}]}, "structure": {"cell": {"a": 5.166, "b": 9.226, "c": 10.294, "beta": 90.63}, "sites": [["Ag", "4a", 0, 0, 0], ["Cu", "4e", 0, 0.3299, 0.25], ["Cr", "4e", 0, 0.6645, 0.25], ["F", "8f", 0.1407, 0.4881, 0.6494], ["F", "8f", 0.185, 0.1868, 0.6528], ["F", "8f", 0.2, 0.1777, 0.1407]], "relaxed_in": "r²SCAN+U (U = 3 eV on Cu and 1 eV on Cr)", "starting_structure": "a calculated one from the Alexandria database"}, "ground_state": {"method": "r²SCAN+U", "program": "dft", "energy_above_hull_meV_per_atom": 32}, "notes_on_the_results": {"notes": ["By their coarse meshes of k-points, the list's energies can be several meV off.", "The crystal's relaxation began in space group P-31c with 18 atoms in the primitive cell, and didn't keep that symmetry.", "Spins are parallel out to 3.00 Å, and opposed in all of the Cr–Cu pairs at 3.09 Å. The spins form (011) layers 1.1 to 2.3 Å apart, two up and two down.", "This is the lowest state found from 21 collinear starts. The list's distances and energies, per Cu or Cr atom, are from rougher runs with fewer k-points, on the structure relaxed from parallel spins. With the two compared states relaxed and with the full k-points, this state lies 8.5 meV per Cu or Cr atom below parallel spins. The list leaves out further states, from −7.0 up.", "The electrons with a U may settle in several states, and this is the lowest that a search found in this cell. The orbitals with a U have less symmetry than the starting structure, and the atoms were free to follow. A run that starts from free atoms' orbitals, with high parallel spins, ends instead in a metal. That lies 54 meV per atom above the lowest state that a search of the orbitals finds, with both on a starting guess that a learned potential had relaxed and DFT hadn't."]}}